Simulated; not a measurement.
{"formula": "C7H7NS4W", "space_group": "P-1", "property": "spin–orbit splittings at the band edges", "method": {"name": "r²SCAN with spin–orbit coupling", "program": "dft", "known_error": "In our tests on 11 semiconductors with no atom heavier than tellurium, r²SCAN's split-off energies were typically 5% under the measured ones (in Carrier and Wei, arXiv:cond-mat/0403409), while its gaps are usually too narrow, and its spin splittings have had only one test against measurement (Sakano et al., arXiv:1205.3005)."}, "notes": ["The bands, and so the gap, were made self-consistent with spin–orbit coupling, with no atom moved.", "The crystal has an inversion, which with time reversal keeps every level twofold, so no band's spins are split.", "Coordinates of k are in the reciprocal axes of the conventional cell."], "caution": "The crystal's structure or ground state is in some doubt; see the notes after the results.", "structure": {"cell": {"a": 7.49, "b": 8.498, "c": 9.387, "alpha": 73.13, "beta": 74.86, "gamma": 64.94}, "sites": [["N", "2i", 0.0633, 0.0301, 0.2476], ["H", "2i", 0.076, 0.2909, 0.8788], ["H", "2i", 0.259, 0.6128, 0.1915], ["H", "2i", 0.2655, 0.6488, 0.8958], ["H", "2i", 0.321, 0.9808, 0.8637], ["H", "2i", 0.4095, 0.7284, 0.7329], ["H", "2i", 0.4396, 0.6714, 0.3513], ["H", "2i", 0.5054, 0.8147, 0.1877], ["W", "2i", 0.1606, 0.2237, 0.2989], ["C", "2i", 0.0368, 0.1998, 0.8444], ["C", "2i", 0.1187, 0.9168, 0.7894], ["C", "2i", 0.15, 0.7461, 0.1944], ["C", "2i", 0.1727, 0.0294, 0.8357], ["C", "2i", 0.1952, 0.8627, 0.2418], ["C", "2i", 0.259, 0.7316, 0.7818], ["C", "2i", 0.3918, 0.8083, 0.288], ["S", "2i", 0.1861, 0.6319, 0.6716], ["S", "2i", 0.1914, 0.3495, 0.4537], ["S", "2i", 0.2945, 0.3131, 0.0741], ["S", "2i", 0.3842, 0.9495, 0.4032]], "relaxed_in": "r²SCAN+rVV10", "starting_structure": "a measured one from the Crystallography Open Database"}, "values": {"r²SCAN_gap_without_the_coupling_eV": 1.58, "r²SCAN_gap_with_the_coupling_eV": 1.58, "valence_top_at": "zone-boundary point k = (0, 0.5, 0.5)", "conduction_bottom_at": "zone-boundary point k = (0.5, 0.5, 0.5)", "valence_spin_splitting_meV": 0, "valence_spin_splitting_coefficient_α_eV_Å": 0, "conduction_spin_splitting_meV": 0, "conduction_spin_splitting_coefficient_α_eV_Å": 0}, "ground_state": {"method": "r²SCAN+rVV10", "program": "dft", "energy_above_hull_meV_per_atom": 172, "magnetic_order": "none"}, "notes_on_the_results": {"notes": ["Without the coupling, neither edge is a threefold level that lies clear of the other bands, so no split-off energy is given.", "The remaining notes are on the crystal's structure and ground state.", "In our tests on crystals of molecules, so narrow a gap in r²SCAN+rVV10 was typically 25 to 40% narrower than HSE06's."]}, "run_times": {"this_property": ["r²SCAN single point, 2 runs (40 atoms): 8 s (3×3×3 k-mesh) and 21 s (80 k-points) on 16 vCPUs (Intel Xeon).", "r²SCAN single point with band energies, 3 runs (40 atoms, 3×3×3 k-mesh): from 13 s (bands at 15 k-points) to 31 s (bands at 93 k-points) on 16 vCPUs (Intel Xeon), summing to 69 s.", "r²SCAN+SOC single point with band energies (40 atoms, 3×3×3 k-mesh, with a search for the band edges over many further k-points): 33 s on 16 vCPUs (Intel Xeon).", "Together these used 35 vCPU-minutes."]}}